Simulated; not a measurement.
{"formula": "GaV2O6", "space_group": "Cm", "property": "electric field gradients and quadrupole couplings", "method": {"name": "r²SCAN+U (U = 1 eV on V)", "program": "dft", "known_error": "In our tests on 74 crystals, none a known magnet or with a U, 83 quadrupole couplings lay typically 10% from the measured ones, but small ones can be far off, and in four salts with nearly degenerate d orbitals Fe's Mössbauer splittings were mostly 1.6 to 3 times too large."}, "notes": ["The gradients are for atoms at rest. Vzz is the tensor's principal value of largest size. A coupling is the size of eQVzz/h, for the isotope's tabulated quadrupole moment Q (Stone, IAEA, INDC(NDS)-0833, 2021). A site's number counts its element's sites in the structure's order.", "The gradients are those of the magnetic state, whose order, uneven filling of the orbitals or slight distortion can give a site a gradient or an asymmetry that the structure's symmetry forbids. Where it makes a site's atoms differ, the largest is given. An NQR line leaves out the hyperfine field of that order, which would split it.", "The remaining notes are on the crystal's structure and ground state.", "r²SCAN+U can choose the wrong magnetic order, or give one to a crystal that really has none.", "A U can give moments to a compound with one d electron that really has none, as it does the metal SrVO₃, and VO₂, whose ions really pair."], "caution": "Some of these results are doubtful; see the notes after them.", "values": {"sites": {"Ga": {"Vzz_1e21_V_per_m2": 9.79, "asymmetry": 0.32, "Vzz_axis": "at 87° to its shortest bond (to O)", "isotope": "69Ga", "quadrupole_coupling_size_MHz": 40.5, "highest_NQR_line_MHz": 20.6}, "V1": {"Vzz_1e21_V_per_m2": -3.69, "asymmetry": 0.24, "isotope": "51V", "quadrupole_coupling_size_MHz": 4.64, "highest_NQR_line_MHz": 0.989}, "V2": {"Vzz_1e21_V_per_m2": 7.63, "asymmetry": 0.44, "isotope": "51V", "quadrupole_coupling_size_MHz": 9.6, "highest_NQR_line_MHz": 2.02}, "O1": {"Vzz_1e21_V_per_m2": 4.48, "asymmetry": 0.46, "isotope": "17O", "quadrupole_coupling_size_MHz": 2.78, "highest_NQR_line_MHz": 0.802}, "O2": {"Vzz_1e21_V_per_m2": -2.55, "asymmetry": 0.44, "isotope": "17O", "quadrupole_coupling_size_MHz": 1.58, "highest_NQR_line_MHz": 0.457}, "O3": {"Vzz_1e21_V_per_m2": -4.34, "asymmetry": 0.66, "isotope": "17O", "quadrupole_coupling_size_MHz": 2.69, "highest_NQR_line_MHz": 0.752}, "O4": {"Vzz_1e21_V_per_m2": -7.46, "asymmetry": 0.59, "isotope": "17O", "quadrupole_coupling_size_MHz": 4.62, "highest_NQR_line_MHz": 1.31}, "O5": {"Vzz_1e21_V_per_m2": 4.25, "asymmetry": 0.98, "isotope": "17O", "quadrupole_coupling_size_MHz": 2.63, "highest_NQR_line_MHz": 0.698}, "O6": {"Vzz_1e21_V_per_m2": 5.08, "asymmetry": 0.24, "isotope": "17O", "quadrupole_coupling_size_MHz": 3.15, "highest_NQR_line_MHz": 0.933}}}, "structure": {"cell": {"a": 9.725, "b": 3.319, "c": 6.968, "beta": 95.01}, "sites": [["Ga", "2a", 0, 0, 0], ["V", "2a", 0.2427, 0, 0.6736], ["V", "2a", 0.7269, 0, 0.294], ["O", "2a", 0.091, 0, 0.765], ["O", "2a", 0.1722, 0, 0.3825], ["O", "2a", 0.3675, 0, 0.8583], ["O", "2a", 0.5891, 0, 0.0893], ["O", "2a", 0.7855, 0, 0.5844], ["O", "2a", 0.8737, 0, 0.1889]], "relaxed_in": "r²SCAN+U (U = 1 eV on V)", "starting_structure": "a calculated one from the Alexandria database"}, "ground_state": {"method": "r²SCAN+U", "program": "dft", "energy_above_hull_meV_per_atom": 77, "magnetic_order": "ferromagnetic", "kind_of_order_is_decided_in_this_method": false}, "notes_on_the_results": {"notes": ["By Löwdin's projections, Ga's p orbital along the axis of Vzz holds 0.38 electrons, and the two across it 0.43 each on average. These counts move charge from anions to cations, so they compare only between sites with like neighbours, and to about 0.03 electron. In our tests an imbalance of under 0.2 electron followed the gradient poorly.", "Where the asymmetry is near 1, Vzz's sign and axis say little.", "The remaining notes are on the crystal's structure and ground state.", "The magnetic order is undecided, since the lowest states are too close to rank with confidence.", "The gap depends on the order: in r²SCAN+U and on the same k-points, another state, with opposed spins and no net moment, has a gap that is 0.08 eV wider.", "The electrons with a U may settle in several states, and this is the lowest that a search found in this cell."]}, "run_times": {"this_property": ["r²SCAN+U single point with electric field gradients (9 atoms, 384 k-points, spin-polarised): 22 s on 16 vCPUs (AMD EPYC).", "r²SCAN+U single point (9 atoms, 384 k-points, spin-polarised): 27 s on 16 vCPUs (AMD EPYC).", "Together these used 13 vCPU-minutes."]}}